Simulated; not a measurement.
{"formula": "Lu", "space_group": "P6_3/mmc", "property": "the elastic constants, and the bulk, shear and Young's moduli", "method": {"name": "small strains, starting from the crystal as relaxed in BEEF-vdW", "program": "VASP 6.6.1", "run_in": "BEEF-vdW", "as_run": ["VASP strained the relaxed crystal, in BEEF-vdW."], "in_general": "The cell is strained slightly along each independent direction, its atoms are relaxed, and the elastic constants are read from the stresses, in the ground state's own method and magnetic order. The moduli are Hill's means for a dense polycrystal at 0 K. They say how a perfect crystal gives at first, and nothing of when it yields or breaks. Our DFT code, VASP or ABINIT gives the forces and stresses, and our own scripts fit the constants to them. Outside our DFT code they also relax the atoms, and they correct VASP's stress for its cutoff."}, "notes": ["VASP strained the relaxed crystal, in BEEF-vdW."], "values": {"bulk_modulus_in_GPa": 47, "shear_modulus_in_GPa": 32, "Young's_modulus_in_GPa": 78}, "structure": {"cell": {"a": 3.516, "c": 5.476}, "sites": [["Lu", "2c", "1/3", "2/3", 0.25]], "relaxed_in": "BEEF-vdW", "starting_structure": "a measured one from the Crystallography Open Database"}, "notes_on_the_results": {"notes": ["Elastic constants in GPa (atoms relaxed under strains of about 2%, x along a and y in the plane of a and b): C₁₁ = 90.9, C₁₂ = 29.1, C₁₃ = 21.4, C₃₃ = 95.5, C₄₄ = 29.9.", "A polycrystal, by Hill's mean: bulk modulus 46.8 GPa, shear modulus 31.7 GPa, Young's modulus 77.6 GPa, Poisson's ratio 0.22."]}, "run_times": {"this_calculation": ["The learned potential PET-OMat, finite-difference Hessian to precondition DFT's relaxation, 4 runs (2 atoms): 1 to 13 s each on 4 vCPUs (Intel Xeon), summing to 27 s.", "VASP, BEEF-vdW relaxation in a fixed cell for the elastic constants, 4 runs (2 atoms, 7,935 k-points): from 2.2 min (1 step) to 11 min (2 steps) on 16 vCPUs, summing to 26 min.", "Together these used 7.0 vCPU-hours."]}}